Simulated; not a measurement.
{"formula": "TiRhAs", "space_group": "Pnma", "property": "orbital make-up of the electronic states", "method": {"name": "r²SCAN, with Löwdin's projections of the states", "program": "our DFT code", "known_error": "In our tests on 61 crystals, our DFT code and VASP agreed within 0.05 eV on a centre and 1 point on a share nine times in ten, but another choice of orbitals often changes a share by 10 to 60% of itself, and typically moves a centre by 0.1 eV, or by 0.3 for an early metal's d and 0.7 for a metal's p."}, "notes": ["Our DFT code projects the states on free atoms' orbitals, made orthogonal by Löwdin's method, and our own script averages over energy, so counts and shares are approximate.", "A shell's centre is the mean energy of the middle 80% of its filled states, over all its element's atoms, and its marks are the means around their 10% and 90% points. Its count includes its share of the bonds, so a formally empty shell has one too.", "Energies are from the Fermi level, and states are counted down to −12 eV, or −17 for Ti 3d, As 4s and As 4p. A shell may have gaps between its marks, so its centre is a mean and needn't be a level. Weight in a distant band can pull a mark far out, and the centre too.", "Densities of states are of both spins, and are converged to about 5%, except beside narrow peaks and in dips. Those at the Fermi level are averaged over about 0.1 eV, so beside a steep edge they take in its tail.", "The rest of the states lies in shells that aren't named, such as most elements' outer s, or in no orbital, as between the atoms. Most metals' empty p shells aren't projected on, so their neighbours' counts and shares take in part of that weight.", "The remaining notes are on the crystal's structure and ground state.", "A real form can lie above another if it is made at high pressure or temperature. DFT can also misrank two forms, as r²SCAN puts rutile above anatase, and hcp Co above bcc."], "caution": "The crystal's structure or ground state is in some doubt; see the notes after the results.", "values": {"filled_shells": {"Ti 3d": {"electrons_per_atom": 2.9, "centre_eV": -2.14, "lower_mark_eV": -6.0, "upper_mark_eV": -0.4}, "Rh 4d": {"electrons_per_atom": 8.3, "centre_eV": -3.14, "lower_mark_eV": -5.6, "upper_mark_eV": -1.1}, "As 4s": {"electrons_per_atom": 1.5, "centre_eV": -12.63, "lower_mark_eV": -13.2, "upper_mark_eV": -9.2}, "As 4p": {"electrons_per_atom": 3.7, "centre_eV": -4.92, "lower_mark_eV": -6.7, "upper_mark_eV": -1.6}}, "states_at_the_fermi_level_per_eV_per_atom": 0.14, "mean_states_per_eV_per_atom_in_ranges_from_the_fermi_level": {"−1.5 to 0 eV": 0.65, "−0.3 to 0 eV": 0.45, "0 to 0.3 eV": 0.13, "0 to 1.5 eV": 0.88}, "shares_at_the_fermi_level_percent": {"Ti 3d": 56, "Rh 4d": 32, "As 4p": 8, "the rest": 3}, "states_at_the_fermi_level_per_eV_per_atom_of_its_element": {"Ti 3d": 0.23, "Rh 4d": 0.13, "As 4s": 0.001, "As 4p": 0.031}}, "structure": {"cell": {"a": 6.363, "b": 3.811, "c": 7.392}, "sites": [["Ti", "4c", 0.0318, 0.25, 0.1821], ["Rh", "4c", 0.1427, 0.25, 0.5643], ["As", "4c", 0.2485, 0.25, 0.8783]], "relaxed_in": "r²SCAN", "starting_structure": "a measured one from the Crystallography Open Database"}, "ground_state": {"method": "r²SCAN", "program": "our DFT code", "energy_above_hull_meV_per_atom": 53, "magnetic_order": "none"}, "notes_on_the_results": {"notes": ["Within 1.5 eV of the Fermi level the density of states, per eV and atom and averaged over about 0.1 eV, is highest (1.46) at +1.35 eV. Within 1.5 eV of the Fermi level it is lowest (0.099) at +0.10 eV.", "The remaining notes are on the crystal's structure and ground state.", "The crystal lies 53 meV per atom above another structure of this formula, one from OQMD in space group F-43m.", "The ground state's bands, in r²SCAN, touch or overlap only slightly, and that functional can close a real gap."]}, "run_times": {"this_property": ["Our DFT code, r²SCAN single point with density of states (12 atoms, 270 k-points, 1,683-point k-mesh for the density of states): 31 s on 16 vCPUs (AMD EPYC)."]}}